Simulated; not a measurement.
{"formula": "MoPd5Cu4", "space_group": "P4/mmm", "property": "optical response and colour of a metal", "method": {"name": "r²SCAN", "program": "dft", "known_error": "In our tests on 21 metals, its reflectance near 633 nm missed the measured one by 4 percentage points in the median, but by 19 to 28 in copper, TiN and AuAl₂, and in an earlier test by 38 in VN."}, "notes": ["The spectrum is that of independent particles, without local fields or spin–orbit coupling. The free electrons' damping isn't calculated, but taken as 0.1 eV. The transitions between bands are smeared by 0.1 eV, and their lifetimes, which would smooth peaks and dips, are left out.", "A reflectance is a flat surface's at normal incidence, and the colour is that of its mirror reflection in daylight. They and ε are means over polarisations. The film is free-standing and has that mean ε, and the sunlight is AM1.5G. The sphere is far smaller than the wavelength, and a value for a range is a mean over photon energy.", "r²SCAN puts the filled d bands of Cu too high, so any transitions from them begin too low, in a true metal by some tenths of an eV.", "The lowest plasmon is taken as the first energy at which ε₁ rises through zero with an ε₂ under 2, or under 5 if that zero is sharp."], "values": {"unscreened_plasma_energy_of_free_electrons_eV": 5.38, "least_unscreened_plasma_energy_over_polarisations_eV": 4.4, "polarisation_of_plasmon_and_onset": "across c", "lowest_plasmon_eV": null, "interband_onset_eV": null, "reflectance_percent": {"450 nm": 60, "550 nm": 61, "633 nm": 63, "650 nm": 63}, "permittivity_at_633_nm": {"ε1": -7.4, "ε2": 22}, "interband_ε2": {"0.5 eV": 86, "0.75 eV": 71, "1 eV": 45, "1.25 eV": 36, "1.5 eV": 24, "2 eV": 21, "3 eV": 13, "5 eV": 6.7}, "plasmonic_quality_−ε1/ε2_at_633_nm": 0.35, "colour_CIELAB": {"L*": 82, "a*": 1, "b*": 1, "C*": 2}, "sunlight_absorbed_by_an_opaque_piece_percent": 32, "daylight_through_a_10_nm_film_percent": 21, "width_of_hyperbolic_range_eV": 0.0, "absorption_of_a_small_sphere_in_water_um2_per_um3": {"400 to 700 nm": 15, "700 to 1350 nm": 4.0}, "mean_interband_ε2_from_800_to_2500_nm": 50}, "structure": {"cell": {"a": 2.782, "c": 17.555}, "sites": [["Mo", "1a", 0, 0, 0], ["Pd", "1d", 0.5, 0.5, 0.5], ["Pd", "2h", 0.5, 0.5, 0.109], ["Pd", "2h", 0.5, 0.5, 0.3058], ["Cu", "2g", 0, 0, 0.2095], ["Cu", "2g", 0, 0, 0.403]], "relaxed_in": "r²SCAN", "starting_structure": "a calculated one from the Alexandria database"}, "ground_state": {"method": "r²SCAN", "program": "dft", "energy_above_hull_meV_per_atom": 17, "magnetic_order": "none"}, "notes_on_the_results": {"notes": ["The free electrons' plasma energy is 5.38 eV (5.8 across c and 4.4 along c). The plasmon is given for light polarised across c, where the crystal conducts best. That polarisation's ε₁ first rises through zero at 8.32 eV, but with an ε₂ of 2.2 that is too damped to count as a plasmon. With such a loss a zero counts only if its width is under a fifth of its energy, and this one's width is 5.25 eV. That polarisation has no plasmon up to 24 eV.", "For light polarised across c, the ε₂ of the transitions between bands is already over 1 at 0.3 eV, the lowest energy that is looked at, so no onset is given.", "At 633 nm, depending on the polarisation, it reflects 62% across c and 64% along c, a contrast of 2 points.", "The absorption of a small sphere of it in water has no strong, clear peak between 0.5 and 5 eV, but rises to 77 μm² per μm³ by 5 eV. The sphere's plasmon needs ε₁ near −3.5 and a small ε₂."]}, "run_times": {"this_property": ["r²SCAN single point with independent-particle optics (10 atoms, 484 k-points, 242-point k-mesh for the optics, 166 bands, k·p interpolation between the k-points): 2.9 min on 4 vCPUs (AMD EPYC)."]}}